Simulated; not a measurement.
{"formula": "BaCa2ZnS4", "space_group": "Cmcm", "property": "point defect", "of": {"defect": "S vacancy", "site": ["S", "4a", 0, 0, 0]}, "method": {"name": "DD-RSH-CAM supercell at one k-point, with the atoms held where r²SCAN left them after a search in PBEsol, and corrected for its size", "program": "VASP 6.6.1, with our DFT code for the band gap and the permittivities, and pydefect 0.10.1 for the correction", "known_error": "Seven anion vacancies' levels were 0.2 eV from measured ones on average."}, "notes": ["The remaining notes are on the crystal's structure and ground state.", "The gap in r²SCAN is typically 20 to 30% too narrow, by our tests."], "caution": "Some of these results are doubtful; see the notes after them.", "structure": {"cell": {"a": 4.047, "b": 13.739, "c": 13.954}, "sites": [["Ba", "4c", 0, 0.1118, 0.25], ["Ca", "8f", 0, 0.3702, 0.0508], ["Zn", "4c", 0, 0.8383, 0.25], ["S", "4a", 0, 0, 0], ["S", "4c", 0, 0.4323, 0.25], ["S", "8f", 0, 0.2634, 0.6191]], "relaxed_in": "r²SCAN", "starting_structure": "a calculated one from the Alexandria database"}, "values": {"host_band_gap_eV": 3.73, "stable_charges": [2, 1, 0], "further_charges_may_be_stable": true, "transition_levels": [{"charges": "+2/+1", "above_valence_band_eV": 2.62, "below_conduction_band_eV": 1.11}, {"charges": "+1/0", "above_valence_band_eV": null, "below_conduction_band_eV": null}]}, "ground_state": {"method": "r²SCAN", "program": "our DFT code", "energy_above_hull_meV_per_atom": 27, "magnetic_order": "none"}, "notes_on_the_results": {"notes": ["The perfect crystal gains by a distortion that a defect or a carrier set off in another calculation, so it is probably unstable at 0 K, and these numbers are for the undistorted form.", "Charges from +2 to 0 were calculated, in a supercell of 80 atoms whose images lie 12.2 Å apart. There, at one mean-value k-point, away from Γ, VASP relaxed eight defect structures with PBEsol, and then, with r²SCAN, the best at each charge that the defect held. A relaxation stops, often at its first step in the second functional, once it is predicted to gain under 4 meV more in the first or 8 meV in the second, and that gain is counted. One that runs out of steps may have up to 50 meV left. The size correction (after Kumagai and Oba) uses a static permittivity taken as 11 to 53 by axis. In our DFT code's perturbation theory with r²SCAN a polar vibration is imaginary, at 35i cm⁻¹, so the crystal has no static permittivity of its own, and that vibration is taken as real and very soft. Of three sites it is on the one that is lowest at a charge of +2, by 0.26 and 0.93 eV in PBEsol. Its other charges were started only there, and on another site its levels may differ.", "VASP then ran DD-RSH-CAM on three of the defect's structures and on the perfect cell, with the atoms held. Those are the states that were stable in r²SCAN or might become so, and the hybrid hasn't tested any other charge. The valence-band top is the perfect cell's highest level, moved by r²SCAN's step from its k-point to the true top, and the gap of 3.7 eV is DD-RSH-CAM's by our DFT code. DD-RSH-CAM's share of exact exchange falls from 100% at short range to 21% at long range, which is the inverse of the crystal's electronic permittivity, and is half way between at 0.4 Å.", "A carrier that is widely spread in r²SCAN isn't shown to be localised in the hybrid. In so small a cell its exchange with itself and the size correction then make its level too deep, so that isn't settled.", "As the Fermi level rises through the gap, the defect's charge goes from +2 to +1, then 0. (+2/+1) lies 2.62 eV above the valence-band top and 1.11 eV below the conduction-band bottom. (+1/0) isn't settled, and came out 3.47 eV above the valence-band top and 0.26 eV below the conduction-band bottom. No negative state was found to be stable in the gap.", "Counting from the valence-band top, the study from r²SCAN's energies, in HSE06's gap of 3.0 eV, has (+2/+1) at 2.18 eV; (+1/0) not settled. That puts (+2/+1) 0.87 eV below HSE06's conduction-band bottom.", "At a charge of +2, its 4 nearest Ca (at first 2.79 Å away) move about 0.3 Å outwards. At a charge of +1, with one unpaired electron and 60% of the atoms' spin on four Ca and two Ba, its 4 nearest Ca (at first 2.79 Å away) move about 0.15 Å outwards. At a charge of 0, its 4 nearest Ca (at first 2.79 Å away) move by under 0.05 Å on average.", "No run was made at a negative charge, since the search stops where PBEsol shows no level of the defect's own for more electrons, so such a state isn't ruled out."]}, "run_times": {"this_property": ["Our DFT code, r²SCAN DFPT permittivity and Born charges with their ground state (16 atoms, 48 k-points, further k-points of its own for the field's response): 26 s on 16 vCPUs (AMD EPYC).", "Our DFT code, RPA@r²SCAN dielectric matrix at one q-point with its ground state (16 atoms, 3 k-points, 1,618 empty bands, 150 eV screening cutoff): 75 s on 16 vCPUs (Intel Xeon).", "Our DFT code, DD-RSH-CAM single point (16 atoms, 24 k-points): 2.1 min on 16 vCPUs (Intel Xeon).", "Our DFT code, DD-RSH-CAM's screened stand-in single point with band energies (16 atoms, 24 k-points, bands at 2 k-points): 3.9 min on 16 vCPUs (Intel Xeon).", "Our DFT code, r²SCAN single point (16 atoms, 24 k-points): 12 s on 4 vCPUs (AMD EPYC).", "Our DFT code, HSE06 single point with band energies (16 atoms, 24 k-points, bands at 2 k-points): 92 s on 16 vCPUs (AMD EPYC).", "Our DFT code, r²SCAN single point with band energies (16 atoms, 96 k-points, bands at 4 k-points): 22 s on 4 vCPUs (AMD EPYC).", "Our DFT code, r²SCAN DFPT Γ-point phonons, permittivity and Born charges with their ground state (16 atoms, 48 k-points, further k-points of its own for the field's response): 46 s on 16 vCPUs (AMD EPYC).", "pydefect, finite-size charge corrections, 10 runs: 2 to 3 s each on 4 vCPUs, summing to 25 s.", "Its runs, timed or not, include those on the perfect crystal, and the semilocal search for the defect's structures."]}}